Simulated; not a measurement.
{"formula": "AcWO4Br", "space_group": "C2/m", "property": "band gap", "method": {"name": "HSE06, without phonons or spin–orbit coupling, but for the values that name the coupling", "program": "dft"}, "notes": ["HSE06's band edges were sought on its k-mesh, at points where the ground state's bands lie at or near their edges, and where its own levels pointed to a narrower gap. So a place that symmetry doesn't fix is usually taken from those bands, and is only rough.", "The change that spin–orbit coupling makes to the gap is from HSE06 made self-consistent with it.", "Coordinates of k are in the reciprocal axes of the conventional cell."], "values": {"band_gap_eV": 4.07, "gap_type": "indirect", "valence_top_at": "Γ", "conduction_bottom_at": "zone-boundary point k = (0, 0, 0.5)", "least_direct_gap_eV": 4.33, "least_direct_gap_at": "near k = (0, 0.25, 0)", "band_gap_with_spin_orbit_eV": 4.0, "least_direct_gap_with_spin_orbit_eV": 4.26}, "structure": {"cell": {"a": 11.072, "b": 7.759, "c": 7.32, "beta": 105.61}, "sites": [["Ac", "4i", 0.2324, 0, 0.137], ["W", "4i", 0.3661, 0, 0.7422], ["O", "4i", 0.3003, 0, 0.4941], ["O", "4i", 0.4689, 0, 0.2066], ["O", "8j", 0.187, 0.3205, 0.1458], ["Br", "4i", 0.0213, 0, 0.7529]], "relaxed_in": "r²SCAN", "starting_structure": "a calculated one from the Alexandria database"}, "ground_state": {"method": "r²SCAN", "program": "dft", "energy_above_hull_meV_per_atom": 0, "band_gap_eV": 3.32, "band_gap_with_spin_orbit_eV": 3.25, "magnetic_order": "none"}, "notes_on_the_results": {"on_the_method": {"known_error": "In our tests on 35 oxides of early transition metals to which it gave over 4 eV, HSE06's gap was always wider than the measured one, mostly an edge of absorption, by 1.0 eV on average."}}, "run_times": {"this_property": ["HSE06 single point with band energies, 2 runs (14 atoms, 18 k-points): 13 s (bands at 1 k-point) and 21 s (bands at 6 k-points) on 16 vCPUs (Intel Xeon).", "HSE06+SOC single point with band energies (14 atoms, 18 k-points, bands at 1 k-point): 7.3 min on 32 vCPUs (Intel Xeon).", "Together these used 4.0 vCPU-hours."]}}